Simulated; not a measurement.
{"formula": "Zr2NiAl8", "space_group": "P4/mmm", "property": "plasma frequency and Fermi velocity", "method": {"name": "r²SCAN", "program": "The DFT code and BoltzTraP2 26.3.1", "known_error": "In our tests on 28 metals, its plasma frequencies missed the measured ones by 13% in the median and were mostly too high, most of all in the magnets Fe and FeSn, at 1.7 and 2.6 times the measured."}, "notes": ["BoltzTraP2 interpolated the bands from 1800 irreducible k-points. The sums over the Fermi surface are at 300 K, without spin–orbit coupling. The plasma frequency is Drude's, unscreened. All electrons are taken to have one mean free path λ, which isn't calculated. Correlations that make electrons heavier are left out."], "values": {"plasma_frequency_eV": 4.44, "rms_fermi_velocity_1e5_m_per_s": 5.58, "resistivity_times_mean_free_path_1e-16_ohm_m2": 15.5, "lowest_plasma_frequency_eV": 3.38, "highest_plasma_frequency_eV": 4.89, "resistivity_times_mean_free_path_along_best_axis_1e-16_ohm_m2": 13.7, "resistivity_times_mean_free_path_along_worst_axis_1e-16_ohm_m2": 21.0}, "structure": {"cell": {"a": 4.097, "c": 10.778}, "sites": [["Zr", "2g", 0, 0, 0.3142], ["Ni", "1a", 0, 0, 0], ["Al", "2e", 0, 0.5, 0.5], ["Al", "2h", 0.5, 0.5, 0.3063], ["Al", "4i", 0, 0.5, 0.1219]], "relaxed_in": "r²SCAN", "starting_structure": "a calculated one from the Alexandria database"}, "ground_state": {"method": "r²SCAN", "program": "dft", "energy_above_hull_meV_per_atom": 19, "magnetic_order": "none"}, "notes_on_the_results": {"notes": ["The plasma frequency is 4.89 eV in the ab plane and 3.38 along c, with a root mean square of 4.44. On their own k-mesh, these sums have 0.40 states per eV and atom at the Fermi level.", "The resistivity times λ is 13.7 × 10⁻¹⁶ Ω m² in the ab plane and 21.0 along c, with a harmonic mean of 15.5."]}, "run_times": {"this_property": ["r²SCAN single point with band energies (11 atoms, 256 k-points, bands at 50 k-points): 13 s on 4 vCPUs (AMD EPYC).", "r²SCAN single point with band energies, 8 runs (11 atoms, 256 k-points): from 8 s (bands at 126 k-points) to 33 s (bands at 1,800 k-points) on 16 vCPUs (AMD EPYC), summing to 1.8 min.", "BoltzTraP2, band interpolation and Boltzmann transport, 5 runs (11 atoms, 6 bands): from 7 s (50 irreducible k-points) to 34 s (1,800 irreducible k-points) on 4 vCPUs (AMD EPYC), summing to 69 s.", "Together these used 35 vCPU-minutes."]}}